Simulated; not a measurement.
{"formula": "Zr2NiIr2CuAl2", "space_group": "P-4m2", "property": "relaxed structure and formation energy", "method": {"name": "r²SCAN", "program": "dft", "known_error": "On magnetic metals in our tests, it missed measured formation enthalpies by 0.08 eV per atom and volumes by 2% on average. Its competing phases and elements may have used any of our builds. Put on one zero, their energies agreed within 0.13 meV per atom in nine of ten, but about one magnetic run in fifty ended in another state."}, "notes": ["A learned potential took the relaxation's first steps, and DFT finished it. No distortion of lower symmetry was looked for, except any that an order of spins or orbitals brings, so the crystal may be unstable against one.", "The values with spin–orbit coupling rest on a further run, with no atom moved and the spins started along c. All the others leave it out.", "The hull is built from a list of measured and predicted phases of these elements, in the same method. Most of those were relaxed by a learned potential and then loosely by DFT, which in a few left the potential's cell as it was.", "In our tests the cohesive energies of 22 transition metals missed by 0.4 eV per atom on average, and a compound carries its elements' errors in proportion.", "The states at the Fermi level are averaged over about 0.1 eV.", "A label such as Ir1 counts that element's sites, in the structure's order.", "The formation energy is relative to ω-Zr (lower in r²SCAN than its usual form), ferromagnetic fcc Ni, fcc Ir, fcc Cu and fcc Al.", "Our list of phases has no other structure of this formula, so none was compared."], "caution": "Some of these results are doubtful; see the notes after them.", "values": {"formation_energy_eV_per_atom": -0.752, "energy_above_hull_meV_per_atom": 48, "cohesive_energy_eV_per_atom": 5.92, "band_gap_eV": 0.0, "states_at_fermi_level_per_eV_per_atom": 0.33, "unenhanced_sommerfeld_coefficient_mJ_per_K2_per_mol_of_atoms": 0.78, "density_g_per_cm3": 10.04, "volume_Å3_per_atom": 15.36, "magnetic_order": "antiferromagnetic", "kind_of_order_is_decided_in_this_method": true, "net_moment_μB_per_formula_unit": 0.0, "formation_energy_with_spin_orbit_eV_per_atom": -0.745, "band_gap_with_spin_orbit_eV": 0.0, "states_at_fermi_level_with_spin_orbit_per_eV_per_atom": 0.34, "dimensions_of_bonding": 3, "is_polar": false, "nearest_neighbours_Å": {"Ir–Al": 2.71, "Ni–Al": 2.71, "Zr–Ir": 2.71, "Zr–Ni": 2.71, "Cu–Al": 2.72}, "neighbours": {"Zr": "2 Ni at 2.71 Å, 4 Ir (2 at 2.71 and 2 at 2.72 Å), 2 Cu at 2.72 Å and 6 Al (1 at 3.12, 4 at 3.13 and 1 at 3.15 Å)", "Ni": "4 Zr at 2.71 Å, 4 Al at 2.71 Å and 6 Ir (4 at 3.13 and 2 at 3.14 Å)", "Ir1": "4 Zr at 2.71 Å, 4 Al at 2.71 Å, 4 Ni at 3.13 Å and 2 Cu at 3.14 Å", "Ir2": "4 Al at 2.72 Å, 4 Zr at 2.72 Å, 4 Cu at 3.13 Å and 2 Ni at 3.14 Å", "Cu": "4 Al at 2.72 Å, 4 Zr at 2.72 Å and 6 Ir (4 at 3.13 and 2 at 3.14 Å)", "Al": "2 Ni at 2.71 Å, 4 Ir (2 at 2.71 and 2 at 2.72 Å), 2 Cu at 2.72 Å and 6 Zr (1 at 3.12, 4 at 3.13 and 1 at 3.15 Å)"}, "lowest_mixture_of_other_formulas": [{"formula": "ZrIrAl", "space_group": "Pnma", "share_of_atoms": 0.445, "formation_energy_eV_per_atom": -1.024, "structure_is_from": "Alexandria"}, {"formula": "Zr6Ni16Al7", "space_group": "Fm-3m", "share_of_atoms": 0.227, "formation_energy_eV_per_atom": -0.616, "structure_is_from": "Alexandria"}, {"formula": "ZrIrCu", "space_group": "Cmcm", "share_of_atoms": 0.129, "formation_energy_eV_per_atom": -0.649, "structure_is_from": "Alexandria"}, {"formula": "ZrIr5Al4", "space_group": "P4/mmm", "share_of_atoms": 0.117, "formation_energy_eV_per_atom": -1.04, "structure_is_from": "Alexandria"}, {"formula": "Cu", "share_of_atoms": 0.082}], "energy_above_that_mixture_meV_per_atom": 48}, "structure": {"cell": {"a": 4.426, "c": 6.272}, "sites": [["Zr", "2g", 0, 0.5, 0.2487], ["Ni", "1a", 0, 0, 0], ["Ir", "1b", 0.5, 0.5, 0], ["Ir", "1d", 0, 0, 0.5], ["Cu", "1c", 0.5, 0.5, 0.5], ["Al", "2g", 0, 0.5, 0.7509]], "relaxed_in": "r²SCAN", "before_relaxation": {"source": "a calculated one from the Open Quantum Materials Database", "space_group": "P-4m2", "cell": {"a": 4.454, "c": 6.3}, "sites": [["Zr", "2g", 0, 0.5, 0.2476], ["Ni", "1a", 0, 0, 0], ["Ir", "1b", 0.5, 0.5, 0], ["Ir", "1d", 0, 0, 0.5], ["Cu", "1c", 0.5, 0.5, 0.5], ["Al", "2g", 0, 0.5, 0.7507]]}}, "notes_on_the_results": {"notes": ["Only some starts reach its moments, and DFT often gives such a metal moments that the real one lacks, so this one's may not be real."]}, "run_times": {"relaxation_and_ground_state": ["The learned potential PET-OMat, first guess at the structure, which DFT may not use (8 atoms): 11 s on 4 vCPUs (AMD EPYC).", "r²SCAN single point, 10 runs: from 9 s (8 atoms, 256 k-points, light settings) to 37 s (16 atoms, 128 k-points, spin-polarised, light settings) on 4 vCPUs (AMD EPYC), summing to 3.2 min.", "r²SCAN single point, 3 runs (16 atoms, spin-polarised): from 19 s (128 k-points, light settings) to 41 s (384 k-points) on 16 vCPUs, summing to 90 s.", "r²SCAN relaxation, 5 runs (spin-polarised, 4 steps): from 12 s (8 atoms, 294 k-points) to 29 s (16 atoms, 144 k-points) on 16 vCPUs (AMD EPYC), summing to 81 s.", "r²SCAN single point with band energies (16 atoms, 384 k-points, bands at 164 k-points, spin-polarised): 56 s on 16 vCPUs (AMD EPYC).", "r²SCAN single point with density of states (16 atoms, 105 k-points, 840-point k-mesh for the density of states, spin-polarised): 47 s on 16 vCPUs (Intel Xeon).", "r²SCAN+SOC single point with density of states (16 atoms, 105 k-points, 840-point k-mesh for the density of states): 85 s on 16 vCPUs (AMD EPYC).", "Together these used 1.8 vCPU-hours."]}}